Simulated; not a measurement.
{"material": "Ti₂Cu₃ on AlP(001)", "family": "metallic compounds on III–V and II–VI semiconductors", "design": {"semiconductor": "AlP", "face": "(001)", "contact": "Ti2Cu3"}, "name": "Ti₂Cu₃ on AlP(001)", "semiconductor": "AlP", "semiconductor_face": "(001)", "contact": "Ti2Cu3", "contact_structure": "relaxed from COD 1525232", "contact_space_group": "P4/nmm", "spin": "none, so any magnetic order is left out", "terminating_element": null, "segregated_element": null, "method": "Periodic cells of alternating semiconductor and contact, each with two interfaces and its own orientation of the contact, which takes the strain. The learned potential PET-MAD chose each cell's endings and arrangement. Our DFT code then relaxed all but the semiconductor's middle in r²SCAN (PAW, 480 eV). A barrier joins r²SCAN's Fermi level to the bulk's HSE06 band edges through the electrostatic potential in that middle, with spin–orbit coupling in the valence edge. It and the interface energy are means of the cell's two interfaces. The interface energy is against the bulk semiconductor and the strained contact, whose strain energy is the learned potential's, at the chemical potentials given, which are in the middle of any range that is left free, and against the pure element for any added atoms. That with no reservoir has each cell at the potentials that favour it least, of those that the two crystals allow. A relaxation has settled once its forces are under 0.12 eV/Å and the next step promises under 0.03 eV, or once they are under 0.35 eV/Å and two steps have gained under 0.03 eV.", "check_against_measurements": {"summary": "This method failed its comparison with measurements on such contacts. Against 47 published barriers of cleanly laid contacts on III–V crystals, nearly all pure metals and two on an antimony-covered face, it was 0.30 eV off (root mean square), and 0.19 eV too low on average. The difference between two contacts on one crystal was 0.22 eV off, which is worse than the 0.17 eV of predicting none, though the difference between two semiconductors under one metal did beat that. These compounds, the ordered alloys and interface energies are unchecked. So these values are this method's, and aren't known to be a real contact's.", "properties": {}}, "notes": ["every interface is clean and at 0 K; the search lets the outer 3 to 4 Å of each crystal mix, which for a reactive metal can take up most or all of the contact, as that may be only 11 Å thick", "the search is short and can miss the lowest arrangement, and the barriers have no image lowering or band bending", "the k-mesh is shifted to leave out the zone's centre, so states at a band's very edge aren't sampled; a negative barrier means that the Fermi level lies in the band, and its size is rough", "VASP supplied the band edges' small steps from the k-mesh to the true extrema, and the spin–orbit shift"], "caution": "Some of these results are doubtful; see the notes after them.", "electron_barrier_eV": 0.57, "hole_barrier_eV": 1.69, "hse06_band_gap_eV": 2.26, "interface_energy_J_per_m2": -0.08, "interface_energy_with_no_reservoir_J_per_m2": 0.86, "values_are": "means over the cells", "cells_without_a_result": 0, "barrier_standard_error_eV": 0.14, "barrier_standard_error_is": "from the 0.14 eV by which such a contact's cells usually scatter", "chemical_potentials_against_the_elements_eV": {"Al": -0.75, "P": -0.75, "Ti": -0.16, "Cu": -0.11}, "cells": [{"contact_face": "(001)", "contact_strains_percent": [-2.1, -2.1], "area_angstrom2": 74.9, "formula": "Al40Cu48P48Ti49", "electron_barrier_eV": 0.57, "hole_barrier_eV": 1.69, "interface_energy_J_per_m2": -0.08, "rough_electron_barriers_at_the_semiconductors_upper_and_lower_faces_from_the_field_in_its_middle_eV": [0.67, 0.46], "depth_of_the_deepest_atom_whose_bonding_differs_from_the_bulks_angstrom": 4.1, "k_mesh": [4, 4, 1], "largest_force_eV_per_angstrom": 0.04, "relaxation_settled": true, "thickest_mixed_layer_angstrom": 1.3, "contact_atoms": 97, "contact_atoms_over_3.6_angstrom_from_the_semiconductors": 67, "structure_from_the_learned_potential": {"lattice_angstrom": [[3.869, 7.738, 0.0], [-7.738, 3.869, 0.0], [0.319, -0.748, 40.621]], "species": ["Cu", "Cu", "Cu", "Cu", "Cu", "Cu", "Cu", "Cu", "Ti", "Ti", "Ti", "Ti", "Ti", "Ti", "Ti", "Ti", "Ti", "Ti", "Ti", "Ti", "Ti", "Ti", "Ti", "Ti", "P", "P", "P", "P", "P", "P", "Ti", "Al", "Al", "Al", "Al", "Al", "P", "P", "P", "P", "P", "Al", "Al", "Al", "Al", "Al", "P", "P", "P", "P", "P", "Al", "Al", "Al", "Al", "Al", "P", "P", "P", "P", "P", "Al", "Al", "Al", "Al", "Al", "P", "P", "P", "P", "P", "Al", "Al", "Al", "Al", "Al", "P", "P", "P", "P", "P", "Al", "Al", "Al", "Al", "Al", "P", "P", "P", "P", "P", "Al", "Al", "Al", "Al", "Al", "P", "P", "P", "P", "P", "Al", "Al", "Al", "Al", "Al", "P", "P", "P", "P", "P", "P", "P", "Ti", "Ti", "Ti", "Ti", "Ti", "Ti", "Ti", "Ti", "Ti", "Ti", "Ti", "Ti", "Ti", "Ti", "Ti", "Ti", "Cu", "Cu", "Cu", "Cu", "Cu", "Cu", "Cu", "Cu", "Cu", "Cu", "Cu", "Cu", "Cu", "Cu", "Cu", "Cu", "Ti", "Ti", "Ti", "Ti", "Ti", "Ti", "Ti", "Ti", "Cu", "Cu", "Cu", "Cu", "Cu", "Cu", "Cu", "Cu", "Cu", "Cu", "Cu", "Cu", "Cu", "Cu", "Cu", "Cu", "Ti", "Ti", "Ti", "Ti", "Ti", "Ti", "Ti", "Ti", "Cu", "Cu", "Cu", "Cu", "Cu", "Cu", "Cu", "Cu"], "cartesian_positions_angstrom": [[-4.052, 5.75, -14.914], [-1.164, 6.775, -14.917], [-6.862, 4.804, -14.901], [1.746, 7.677, -14.88], [-5.091, 8.689, -14.87], [-2.049, 9.65, -14.873], [-3.046, 2.793, -14.854], [-0.109, 3.772, -14.85], [-2.098, 4.801, -13.554], [-3.109, 7.714, -13.507], [-4.018, 10.625, -13.485], [-5.926, 6.684, -13.36], [0.742, 5.796, -13.38], [-1.073, 1.82, -13.351], [-4.986, 3.838, -13.343], [-0.168, 8.628, -13.381], [-5.024, 8.76, -11.784], [-2.992, 2.869, -11.808], [-0.212, 3.844, -11.748], [-2.147, 9.574, -11.666], [-1.305, 6.735, -11.681], [-3.85, 5.773, -11.578], [1.801, 7.63, -11.579], [-6.878, 4.741, -11.45], [-5.866, 6.849, -10.78], [-4.846, 3.764, -10.69], [-1.112, 1.949, -10.648], [0.553, 5.733, -10.6], [-0.178, 8.653, -10.711], [-3.934, 10.323, -10.202], [-3.685, 7.849, -9.479], [-2.212, 5.62, -9.172], [-5.141, 5.575, -8.889], [-1.548, 9.697, -8.873], [-2.577, 1.862, -8.785], [2.004, 5.834, -8.773], [-1.977, 7.63, -7.62], [-5.694, 7.65, -7.576], [-1.96, 3.854, -7.589], [-5.78, 3.838, -7.447], [1.885, 7.743, -7.454], [-0.061, 7.729, -6.148], [-3.835, 3.878, -6.125], [-3.836, 7.736, -6.121], [-0.01, 0.011, -6.138], [0.002, 3.857, -6.208], [0.0, 9.673, -4.788], [-3.869, 5.804, -4.788], [-3.869, 9.673, -4.788], [0.0, 1.935, -4.788], [0.0, 5.804, -4.788], [1.935, 5.804, -3.42], [-1.935, 1.935, -3.42], [-1.935, 5.804, -3.42], [-1.935, 9.673, -3.42], [-5.804, 5.804, -3.42], [1.935, 7.738, -2.052], [-1.935, 3.869, -2.052], [-1.935, 7.738, -2.052], [-5.804, 3.869, -2.052], [1.935, 3.869, -2.052], [-3.869, 7.738, -0.684], [0.0, 0.0, -0.684], [0.0, 3.869, -0.684], [0.0, 7.738, -0.684], [-3.869, 3.869, -0.684], [-3.869, 9.673, 0.684], [0.0, 1.935, 0.684], [0.0, 5.804, 0.684], [-3.869, 1.935, 0.684], [-3.869, 5.804, 0.684], [-1.935, 5.804, 2.052], [-1.935, 9.673, 2.052], [-5.804, 5.804, 2.052], [1.935, 5.804, 2.052], [-1.935, 1.935, 2.052], [-1.935, 7.738, 3.42], [-5.804, 3.869, 3.42], [1.935, 3.869, 3.42], [1.935, 7.738, 3.42], [-1.935, 3.869, 3.42], [0.0, 3.869, 4.788], [0.0, 7.738, 4.788], [-3.869, 3.869, 4.788], [-3.869, 7.738, 4.788], [0.0, 0.0, 4.788], [-0.026, 5.805, 6.164], [-3.834, 1.927, 6.161], [-3.91, 5.811, 6.174], [-3.872, 9.676, 6.151], [0.033, 1.93, 6.182], [-1.919, 9.655, 7.486], [-1.979, 5.84, 7.512], [1.925, 5.81, 7.506], [-1.894, 1.902, 7.53], [-5.808, 5.817, 7.606], [-1.932, 3.88, 8.858], [-5.804, 3.807, 8.904], [-1.994, 7.753, 8.915], [1.92, 7.716, 8.937], [-5.769, 7.801, 8.962], [-0.029, 4.303, 10.166], [-3.88, 10.97, 10.218], [-3.828, 3.586, 10.221], [-0.064, 7.756, 10.304], [-3.844, 8.222, 10.392], [-0.722, 5.955, 11.898], [-2.806, 2.085, 11.959], [-3.747, 5.138, 11.986], [-1.685, 8.885, 12.037], [0.232, 3.023, 12.102], [2.039, 6.901, 12.137], [-6.596, 4.107, 12.188], [-3.734, 9.723, 12.767], [-1.771, 4.063, 13.008], [-2.76, 6.987, 13.032], [-0.838, 1.123, 13.033], [-4.684, 3.109, 13.07], [0.156, 7.876, 13.082], [1.198, 4.948, 13.134], [-5.586, 6.055, 13.152], [-1.798, 8.879, 14.73], [-2.755, 2.127, 14.733], [-3.686, 5.032, 14.746], [0.141, 3.076, 14.755], [-6.645, 4.007, 14.764], [2.121, 6.898, 14.764], [-0.811, 5.956, 14.775], [-4.627, 7.938, 14.904], [0.165, 7.906, 16.188], [-4.686, 3.096, 16.198], [-0.832, 1.127, 16.205], [-5.657, 5.958, 16.214], [-1.78, 4.042, 16.226], [1.108, 4.989, 16.242], [-2.696, 6.945, 16.25], [-3.679, 9.865, 16.297], [-2.757, 2.103, 17.486], [2.083, 6.925, 17.501], [-6.613, 4.063, 17.516], [-1.744, 8.887, 17.5], [-0.796, 5.974, 17.516], [0.151, 3.05, 17.502], [-4.676, 7.902, 17.536], [-3.712, 5.024, 17.495], [-4.67, 3.083, 18.908], [0.164, 7.909, 18.913], [-0.818, 1.125, 18.911], [-3.703, 9.849, 18.937], [-2.739, 6.956, 18.924], [-1.78, 4.035, 18.91], [1.115, 4.998, 18.928], [-5.645, 5.976, 18.926], [-2.735, 2.099, 20.345], [2.089, 6.925, 20.354], [-6.598, 4.043, 20.352], [-1.758, 8.888, 20.35], [-0.827, 5.981, 20.346], [0.153, 3.053, 20.348], [-4.692, 7.923, 20.352], [-3.697, 5.016, 20.346], [-4.654, 3.077, 21.613], [0.164, 7.904, 21.616], [-0.8, 1.112, 21.616], [-3.703, 9.85, 21.62], [-2.764, 6.97, 21.616], [-1.769, 4.03, 21.612], [1.092, 5.003, 21.618], [-5.636, 5.979, 21.618], [-2.721, 2.09, 23.049], [2.092, 6.931, 23.06], [-6.592, 4.036, 23.053], [-1.771, 8.89, 23.049], [-0.839, 5.985, 23.037], [0.158, 3.053, 23.055], [-4.706, 7.935, 23.048], [-3.7, 5.012, 23.04], [-4.626, 3.058, 24.463], [0.161, 7.91, 24.441], [-0.786, 1.109, 24.491], [-3.699, 9.845, 24.477], [-2.795, 6.989, 24.454], [-1.758, 4.018, 24.449], [1.058, 5.008, 24.464], [-5.622, 5.99, 24.442]]}, "structure_relaxed_in_r2scan": {"lattice_angstrom": [[3.869, 7.738, 0.0], [-7.738, 3.869, 0.0], [0.317, -0.76, 40.576]], "species": ["Cu", "Cu", "Cu", "Cu", "Cu", "Cu", "Cu", "Cu", "Ti", "Ti", "Ti", "Ti", "Ti", "Ti", "Ti", "Ti", "Ti", "Ti", "Ti", "Ti", "Ti", "Ti", "Ti", "Ti", "P", "P", "P", "P", "P", "P", "Ti", "Al", "Al", "Al", "Al", "Al", "P", "P", "P", "P", "P", "Al", "Al", "Al", "Al", "Al", "P", "P", "P", "P", "P", "Al", "Al", "Al", "Al", "Al", "P", "P", "P", "P", "P", "Al", "Al", "Al", "Al", "Al", "P", "P", "P", "P", "P", "Al", "Al", "Al", "Al", "Al", "P", "P", "P", "P", "P", "Al", "Al", "Al", "Al", "Al", "P", "P", "P", "P", "P", "Al", "Al", "Al", "Al", "Al", "P", "P", "P", "P", "P", "Al", "Al", "Al", "Al", "Al", "P", "P", "P", "P", "P", "P", "P", "Ti", "Ti", "Ti", "Ti", "Ti", "Ti", "Ti", "Ti", "Ti", "Ti", "Ti", "Ti", "Ti", "Ti", "Ti", "Ti", "Cu", "Cu", "Cu", "Cu", "Cu", "Cu", "Cu", "Cu", "Cu", "Cu", "Cu", "Cu", "Cu", "Cu", "Cu", "Cu", "Ti", "Ti", "Ti", "Ti", "Ti", "Ti", "Ti", "Ti", "Cu", "Cu", "Cu", "Cu", "Cu", "Cu", "Cu", "Cu", "Cu", "Cu", "Cu", "Cu", "Cu", "Cu", "Cu", "Cu", "Ti", "Ti", "Ti", "Ti", "Ti", "Ti", "Ti", "Ti", "Cu", "Cu", "Cu", "Cu", "Cu", "Cu", "Cu", "Cu"], "cartesian_positions_angstrom": [[-4.082, 5.731, -14.916], [-1.17, 6.748, -14.912], [-6.918, 4.794, -14.886], [1.723, 7.669, -14.862], [-5.085, 8.685, -14.847], [-2.104, 9.639, -14.856], [-3.086, 2.807, -14.841], [-0.155, 3.775, -14.844], [-2.136, 4.796, -13.531], [-3.116, 7.673, -13.495], [-4.052, 10.632, -13.418], [-5.962, 6.67, -13.36], [0.721, 5.776, -13.374], [-1.119, 1.83, -13.347], [-5.022, 3.833, -13.335], [-0.197, 8.634, -13.38], [-5.032, 8.736, -11.837], [-3.023, 2.874, -11.77], [-0.247, 3.843, -11.729], [-2.169, 9.555, -11.691], [-1.326, 6.683, -11.689], [-3.848, 5.768, -11.553], [1.765, 7.643, -11.585], [-6.928, 4.742, -11.481], [-5.879, 6.853, -10.782], [-4.903, 3.766, -10.68], [-1.14, 1.951, -10.61], [0.564, 5.734, -10.587], [-0.228, 8.602, -10.69], [-3.98, 10.346, -10.307], [-3.668, 7.869, -9.516], [-2.274, 5.598, -9.142], [-5.157, 5.616, -8.856], [-1.566, 9.709, -8.899], [-2.569, 1.83, -8.753], [2.027, 5.838, -8.779], [-1.967, 7.632, -7.626], [-5.722, 7.657, -7.564], [-1.958, 3.842, -7.574], [-5.781, 3.834, -7.463], [1.891, 7.721, -7.429], [-0.067, 7.726, -6.152], [-3.839, 3.877, -6.133], [-3.842, 7.742, -6.142], [-0.001, 0.009, -6.137], [0.004, 3.863, -6.211], [0.0, 9.673, -4.788], [-3.869, 5.804, -4.788], [-3.869, 9.673, -4.788], [0.0, 1.935, -4.788], [0.0, 5.804, -4.788], [1.935, 5.804, -3.42], [-1.935, 1.935, -3.42], [-1.935, 5.804, -3.42], [-1.935, 9.673, -3.42], [-5.804, 5.804, -3.42], [1.935, 7.738, -2.052], [-1.935, 3.869, -2.052], [-1.935, 7.738, -2.052], [-5.804, 3.869, -2.052], [1.935, 3.869, -2.052], [-3.869, 7.738, -0.684], [0.0, 0.0, -0.684], [0.0, 3.869, -0.684], [0.0, 7.738, -0.684], [-3.869, 3.869, -0.684], [-3.869, 9.673, 0.684], [0.0, 1.935, 0.684], [0.0, 5.804, 0.684], [-3.869, 1.935, 0.684], [-3.869, 5.804, 0.684], [-1.935, 5.804, 2.052], [-1.935, 9.673, 2.052], [-5.804, 5.804, 2.052], [1.935, 5.804, 2.052], [-1.935, 1.935, 2.052], [-1.935, 7.738, 3.42], [-5.804, 3.869, 3.42], [1.935, 3.869, 3.42], [1.935, 7.738, 3.42], [-1.935, 3.869, 3.42], [0.0, 3.869, 4.788], [0.0, 7.738, 4.788], [-3.869, 3.869, 4.788], [-3.869, 7.738, 4.788], [0.0, 0.0, 4.788], [-0.004, 5.812, 6.156], [-3.829, 1.927, 6.151], [-3.898, 5.817, 6.166], [-3.864, 9.676, 6.149], [0.046, 1.929, 6.169], [-1.908, 9.649, 7.492], [-1.959, 5.87, 7.501], [1.939, 5.819, 7.522], [-1.881, 1.896, 7.516], [-5.794, 5.82, 7.608], [-1.903, 3.895, 8.801], [-5.787, 3.808, 8.885], [-1.963, 7.766, 8.934], [1.933, 7.729, 8.945], [-5.772, 7.807, 8.962], [-0.036, 4.27, 10.164], [-3.864, 10.974, 10.212], [-3.793, 3.628, 10.15], [-0.035, 7.811, 10.347], [-3.851, 8.279, 10.38], [-0.76, 5.927, 11.866], [-2.907, 2.022, 11.807], [-3.798, 5.096, 11.944], [-1.753, 8.863, 12.048], [0.187, 2.992, 12.068], [1.972, 6.854, 12.122], [-6.639, 4.09, 12.175], [-3.794, 9.708, 12.83], [-1.836, 4.013, 12.972], [-2.827, 6.944, 13.008], [-0.919, 1.118, 13.016], [-4.73, 3.069, 13.097], [0.102, 7.86, 13.119], [1.15, 4.909, 13.132], [-5.634, 6.033, 13.135], [-1.858, 8.846, 14.712], [-2.794, 2.104, 14.769], [-3.73, 4.997, 14.726], [0.087, 3.045, 14.748], [-6.692, 4.003, 14.75], [2.076, 6.886, 14.746], [-0.873, 5.918, 14.739], [-4.68, 7.906, 14.9], [0.111, 7.868, 16.185], [-4.742, 3.065, 16.194], [-0.869, 1.1, 16.218], [-5.686, 5.939, 16.21], [-1.818, 4.017, 16.228], [1.055, 4.972, 16.226], [-2.754, 6.908, 16.243], [-3.724, 9.849, 16.269], [-2.802, 2.081, 17.477], [2.041, 6.897, 17.483], [-6.648, 4.045, 17.494], [-1.793, 8.854, 17.479], [-0.847, 5.949, 17.494], [0.118, 3.027, 17.484], [-4.72, 7.894, 17.521], [-3.749, 4.984, 17.482], [-4.716, 3.055, 18.896], [0.125, 7.88, 18.894], [-0.854, 1.099, 18.903], [-3.736, 9.835, 18.915], [-2.779, 6.93, 18.906], [-1.81, 4.009, 18.897], [1.072, 4.976, 18.91], [-5.678, 5.957, 18.903], [-2.775, 2.077, 20.338], [2.054, 6.896, 20.35], [-6.635, 4.033, 20.349], [-1.8, 8.858, 20.344], [-0.866, 5.96, 20.339], [0.12, 3.024, 20.344], [-4.724, 7.915, 20.343], [-3.732, 4.988, 20.335], [-4.699, 3.053, 21.578], [0.13, 7.884, 21.579], [-0.843, 1.09, 21.587], [-3.73, 9.837, 21.592], [-2.801, 6.943, 21.582], [-1.8, 4.009, 21.58], [1.056, 4.976, 21.586], [-5.661, 5.966, 21.581], [-2.765, 2.072, 23.023], [2.052, 6.909, 23.033], [-6.622, 4.026, 23.033], [-1.801, 8.865, 23.026], [-0.865, 5.964, 23.009], [0.131, 3.03, 23.028], [-4.732, 7.912, 23.023], [-3.739, 4.987, 23.01], [-4.676, 3.03, 24.447], [0.127, 7.897, 24.437], [-0.839, 1.098, 24.461], [-3.738, 9.826, 24.447], [-2.816, 6.955, 24.421], [-1.792, 3.999, 24.415], [1.052, 4.978, 24.439], [-5.657, 5.984, 24.438]]}}], "notes_on_the_results": {"notes": ["in cell 1 the two interfaces together are rich in the semiconductor's anions, as the search could choose among a face's endings and add atoms; a real contact with fewer to draw on could have another barrier", "a negative interface energy may mean that the two crystals gain by reacting, or may come from where a free chemical potential was put in its range. The barrier is that of the arrangements found, and another search could give a different one", "the search could add or remove atoms at the chemical potentials given, as if from a reservoir, and the interface energy includes what that gained; had the two crystals been their only source, with pure elements left over, the same cells would give 0.86 J/m², or less if those elements reacted in turn"]}, "run_times": ["structure search with the learned potential PET-MAD (185 atoms): 1,604 s on 16 vCPUs (AMD EPYC).", "r²SCAN relaxation in our DFT code (185 atoms): 285 s on 16 vCPUs (AMD EPYC).", "r²SCAN single point in our DFT code (185 atoms): 419 s on 60 vCPUs (AMD EPYC)."]}